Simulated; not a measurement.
{"formula": "La6PtBi2", "space_group": "P-62m", "property": "Bader charges", "method": {"name": "r²SCAN+rVV10, with Bader's analysis of the density", "program": "our DFT code", "known_error": "In our tests on over 100 crystals, our DFT code's and VASP's mean charges of an element differed by 0.01 e in the median, and by about 0.3 e at most, in perchlorates, where our DFT code's match a calculation with all the electrons."}, "notes": ["Sites are numbered by element in the order of the structure's list, and are given only where an element's atoms differ by 0.05 e or more.", "A Bader charge is not an oxidation state: in a salt it's usually smaller, and in an alloy it also counts how the atoms share the space.", "Our own script averages the atoms' charges, and gives any maximum of the density on a bond between two like atoms of a non-metal or metalloid to those atoms.", "The values leave out spin–orbit coupling.", "The remaining notes are on the crystal's structure and ground state.", "r²SCAN+rVV10 can give a metal moments that are too large, or that the real one lacks, and can choose the wrong order."], "caution": "Some of these results are doubtful; see the notes after them.", "structure": {"cell": {"a": 8.876, "c": 4.258}, "sites": [["La", "3f", 0.4085, 0, 0], ["La", "3g", 0.7595, 0, 0.5], ["Pt", "1a", 0, 0, 0], ["Bi", "2d", "1/3", "2/3", 0.5]], "relaxed_in": "r²SCAN+rVV10", "starting_structure": "a calculated one from the Alexandria database"}, "values": {"mean_charges_e": null}, "ground_state": {"method": "r²SCAN+rVV10", "program": "our DFT code", "energy_above_hull_meV_per_atom": 35, "magnetic_order": "ferrimagnetic", "kind_of_order_is_decided_in_this_method": false}, "notes_on_the_results": {"notes": ["A run for this analysis departs from the ground state's: a moment differs by 0.49 μB. So one of the two isn't converged, or they are in different states. For that reason its figures, which follow, don't count as the crystal's values.", "Bader charges, in e, as each element's mean: La +0.95, Pt −2.27 and Bi −1.73.", "Where an element's atoms differ, their charges by site are: La1 +0.97 and La2 +0.92 to +0.97.", "The atoms' regions have mean volumes, in Å³, of: La 28.6, Pt 34.5 and Bi 42.1.", "The remaining notes are on the crystal's structure and ground state.", "The magnetic order is undecided, since the lowest states are too close to rank with confidence.", "In its magnetic order, a distortion shifts atoms by up to 0.03 Å, which is averaged out in the structure that is given."]}, "run_times": {"this_property": ["Our DFT code, r²SCAN+rVV10 single point with Bader charges (9 atoms, 432 k-points, spin-polarised): 9.7 min on 16 vCPUs (AMD EPYC)."]}}